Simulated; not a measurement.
{"case": "Sc in place of Ni at the interface of NiSi₂(110) on Si(110)", "method": "The results below are calculated by density functional theory, and not measured. Each follows the name of its functional. The learned potential PET-MAD relaxed 123 starting structures. From its lowest, undistorted sites and displacements of the best, r²SCAN in our DFT code (PAW, 500 eV, Gaussian smearing of 0.1 eV) relaxed 15 to 0.02 eV/Å on a shifted 3×3 k-mesh, and gave the listed sites' values on 6×5. The slab has a dipole correction. Its two ends are held, at the distance that PET-MAD's relaxation or else the clean cell gave, unless r²SCAN's stress across it was over 0.3 GPa and so reset that. HSE06, also in our DFT code, ran on the whole cell at r²SCAN's structures. Its value is its difference from r²SCAN on 4×3, added to r²SCAN's. Taking that on 3×3 instead moves the energies and shifts that are given by up to 0.01 eV. For 3 of HSE06's sites our DFT code warned that a state with a gap or unpaired electrons might lie lower, which wasn't pursued. Band edges are the bulk crystal's in the same functional, placed in the cell by the potential at its atoms. For the lower density, only each region's lowest site, and any undistorted rival of a distorted one, were relaxed again by r²SCAN in a wider cell, with spin where they had it and values on 3×3. The meshes leave a change of under about 0.03 eV between the densities unresolved. A site has spin only where a moment is given. Nothing has spin–orbit coupling.", "check_against_measurements": "This method failed its check against measurements: r²SCAN missed 14 segregation and partition energies at silicides and germanides by 0.46 eV (root mean square), against 0.28 eV for guessing zero, though nearly all of those rest on one study each and about half weren't at equilibrium. Its shifts at the lowest site missed 22 measured changes in the effective barrier, mostly at unknown densities of dopant, by 0.26 eV, against 0.29 eV for guessing no change, and had the right sign for only 11 of the 15 that were 0.1 eV or more. No measurement tested the segregation energy from the semiconductor's interior, which site is lowest, the barriers themselves, or any value in HSE06 or at the lower density.", "numerical_checks": "In 24 cases at contacts, r²SCAN single points in VASP came within 0.08 eV of our DFT code's for one segregation energy each and any shift, and a finer k-mesh moved those by up to 0.04 eV. A longer search found no lower site for that energy but for a form of Se in Si that only a dense sheet can take. A slab thinner by a fifth moved four dopants' energies at one contact by up to 0.07 eV from the semiconductor's interior and 0.13 eV from the metal's.", "limits": "This is one ordered interface at 0 K, with one dopant atom in each cell. It has no steps, dislocations, vacancies, clusters or second phases, which can dominate a real sample, and nothing tests whether so much of the dopant would dissolve.", "interface": "Calculated figures here are r²SCAN's, unless another method is named. NiSi₂ (fluorite type, space group Fm-3m, with a = 5.39 Å before straining) is laid with its (110) face on Si(110), and its [0 0 1] direction along the semiconductor's [0 0 1]. The semiconductor has r²SCAN's own lattice, and the contact is strained to fit it, by +1.1% both along that direction and across it. That leaves it under a mean tension of 2.0 GPa, which a relaxed film lacks. That stress lowers a dopant's energy inside the contact by about 0.06 eV for each 5 Å³ that it adds, and does the opposite for one that shrinks the crystal. The Si ends in a plane of 6 Si. The next plane has 6 Si and 3 Ni, and the one over it 6 Si and 3 Ni. The bonds from the semiconductor to the contact, up to 1.2 times the sum of the covalent radii, are 6 Si–Si of 2.37 to 2.61 Å and 3 Si–Ni of 2.37 Å. The slab has 29 Å of the semiconductor under 15 Å of the contact. The contact's far face is held on the strained crystal's sites, and is bare. Hydrogen closes every bond of the semiconductor's far face. The learned potential PET-MAD searched over where each crystal ends and how the two lie, with single atoms of Ni and Si added or removed, and r²SCAN relaxed 10 of its lowest structures. The lowest of those was taken. Short anneals with that potential then found no lower arrangement of the same atoms. The search may have missed a lower structure, and kept only abrupt ones, so any mixing or further reaction of the two crystals is left out. The structure wasn't compared with a measured one.", "definitions": "The segregation energy is that of the cell with Sc on the lowest site found at the interface, less that with it on the lowest found in one side's interior, both in place of Ni. It is negative where the dopant prefers the interface, which reaches from about 3.9 Å under the boundary to 3.8 Å over it. The boundary is the height at which Si, below, meets NiSi₂. The energies in sites count from that lowest site at the interface. Every cell is neutral and has one dopant, so in an interior too the dopants form a sheet. Its carriers can pass to the other side, 1 to 2 nm away, so that reference isn't a bulk crystal's at a set Fermi level. The shift is the doped cell's barrier for electrons less the clean cell's, from the electrostatic potential at the deep atoms of each side, so that it includes any band bending in the first 1 to 2 nm. The barrier for holes changes by as much the other way. A barrier lies between the Fermi level and a band edge of bulk Si, and is negative where the Fermi level is in that band. Sc was also tried in place of Si or as an interstitial, with DFT only where the potential put that near the lowest. Sites that replace different atoms are compared at the chemical potentials that the crystals Si and NiSi₂ set.", "warnings": ["Some of these results are doubtful; see the notes after them."], "dopant_density_in_1e14_per_cm2": 1.59, "segregation_energy_eV": {"from the interior of NiSi₂": {"r2SCAN": -1.55, "HSE06": -1.29}}, "electron_barrier_shift_eV": {"r2SCAN": -0.16, "HSE06": -0.19}, "lowest_site_at_the_interface": {"relaxed_in": "r2SCAN", "place": "the first atomic layer of NiSi₂", "sort": "in place of Ni", "height_over_the_boundary_A": 0.0, "neighbours": "10 Si at 2.57 to 3.14 Å", "replaces_atom": 92, "moved_off_that_site_A": 1.1}, "barriers_eV": {"r2SCAN": {"clean": {"for electrons": 0.33, "for holes": 0.45}, "doped": {"for electrons": 0.17, "for holes": 0.61}}, "HSE06": {"clean": {"for electrons": 0.46, "for holes": 0.69}, "doped": {"for electrons": 0.27, "for holes": 0.88}}}, "at_a_lower_density_in_r2SCAN": {"dopant_density_in_1e14_per_cm2": 0.8, "segregation_energy_eV": {"from the interior of NiSi₂": -1.29}, "electron_barrier_shift_eV": -0.05, "neighbours_at_the_interface": "10 Si at 2.57 to 3.13 Å"}, "over_all_sorts_of_site_in_r2SCAN": {"lowest_sort": {"at the interface": "in place of Si", "inside Si": "as an interstitial", "inside NiSi₂": "in place of Si"}, "segregation_energy_eV": {"from the interior of Si": -2.8, "from the interior of NiSi₂": -0.58}, "electron_barrier_shift_eV": -0.07}, "sites": [{"relaxed_in": "r2SCAN", "place": "the interior of Si", "sort": "as an interstitial", "height_over_the_boundary_A": -14.5, "neighbours": "10 Si at 2.50 to 2.82 Å", "counts_as_the_interface": false, "energy_eV": {"r2SCAN": 1.02}, "raises_the_upper_ends_levels_against_the_lowers_by_eV": {"r2SCAN": 0.26}}, {"relaxed_in": "r2SCAN", "place": "the first atomic layer of NiSi₂", "sort": "in place of Ni", "height_over_the_boundary_A": 0.0, "neighbours": "10 Si at 2.57 to 3.14 Å", "replaces_atom": 92, "moved_off_that_site_A": 1.1, "counts_as_the_interface": true, "energy_eV": {"r2SCAN": 0.0, "HSE06": 0.0}, "electron_barrier_shift_eV": {"r2SCAN": -0.16, "HSE06": -0.19}}, {"relaxed_in": "r2SCAN", "place": "the first atomic layer of NiSi₂", "sort": "in place of Si", "height_over_the_boundary_A": 0.9, "neighbours": "3 Ni at 2.45 to 2.52 Å and 7 Si at 2.51 to 2.79 Å", "replaces_atom": 93, "counts_as_the_interface": true, "energy_eV": {"r2SCAN": -1.78, "HSE06": -1.87}, "electron_barrier_shift_eV": {"r2SCAN": -0.07, "HSE06": -0.1}}, {"relaxed_in": "r2SCAN", "place": "the interior of NiSi₂", "sort": "in place of Si", "height_over_the_boundary_A": 8.5, "neighbours": "4 Ni at 2.47 to 2.48 Å and 6 Si at 2.74 to 2.76 Å", "replaces_atom": 135, "counts_as_the_interface": false, "energy_eV": {"r2SCAN": -1.2}}, {"relaxed_in": "r2SCAN", "place": "the interior of NiSi₂", "sort": "in place of Ni", "height_over_the_boundary_A": 8.6, "neighbours": "8 Si at 2.53 to 2.63 Å", "replaces_atom": 133, "counts_as_the_interface": false, "energy_eV": {"r2SCAN": 1.55, "HSE06": 1.29}}], "change_in_an_electrons_potential_energy": {"about": "In r²SCAN, with the dopant on that lowest site: the median over the other atoms in slices of 4 Å, against the deep atoms of Si.", "height_over_the_boundary_A": [-29, -25, -21, -17, -14, -10, -6, -2, 2, 6, 9, 13, 16], "eV": [0.0, 0.0, 0.0, 0.0, 0.0, 0.0, -0.02, 0.02, 0.18, 0.15, 0.16, 0.16, 0.16]}, "structures": {"about": "Cartesian positions in Å, both relaxed in r²SCAN. The doped one has the lowest site at the interface, and began from PET-MAD's relaxed structure. Atoms count from 1.", "cell": [[3.8496, 5.4442, 0.0], [-7.6993, 5.4442, 0.0], [0.0, 0.0, 60.1069]], "boundary_z": 37.58, "held_atoms": [1, 2, 3, 4, 13, 14, 15, 16, 25, 26, 27, 28, 37, 38, 39, 40, 41, 42, 142, 143, 144, 145, 146, 147, 160, 161, 162, 163, 164, 165, 178, 179, 180, 181, 182, 183], "clean": ["Si -1.930 8.170 7.656", "Si -3.856 4.066 7.655", "Si -3.855 5.438 9.564", "Si -1.930 6.798 9.565", "Si -1.926 8.160 11.488", "Si -3.850 4.078 11.488", "Si -3.847 5.438 13.412", "Si -1.922 6.801 13.412", "Si -1.918 8.161 15.338", "Si -3.843 4.079 15.338", "Si -3.839 5.440 17.263", "Si -1.914 6.802 17.264", "Si 1.919 2.726 7.656", "Si -3.855 9.510 7.656", "Si 3.844 5.438 9.565", "Si -5.780 6.798 9.564", "Si 1.924 2.716 11.488", "Si -3.850 9.522 11.488", "Si 3.852 5.438 13.412", "Si -5.771 6.801 13.412", "Si 1.932 2.717 15.338", "Si -3.843 9.523 15.338", "Si 3.860 5.440 17.263", "Si -5.764 6.802 17.264", "Si -1.930 2.726 7.655", "Si -0.006 4.066 7.656", "Si -0.006 5.438 9.565", "Si 1.919 6.797 9.564", "Si -1.926 2.715 11.487", "Si -0.001 4.077 11.488", "Si 0.003 5.438 13.412", "Si 1.928 6.801 13.412", "Si -1.918 2.717 15.337", "Si 0.007 4.079 15.338", "Si 0.011 5.440 17.263", "Si 1.936 6.802 17.263", "H -1.930 7.302 6.440", "H -3.857 4.933 6.439", "H -5.780 7.303 6.439", "H -3.855 10.377 6.439", "H -1.929 1.858 6.439", "H -0.006 4.934 6.439", "Si -1.910 8.162 19.189", "Si -3.835 4.080 19.189", "Si -3.831 5.441 21.114", "Si -1.906 6.803 21.115", "Si -1.902 8.164 23.040", "Si -3.827 4.082 23.039", "Si -3.823 5.442 24.963", "Si -1.898 6.805 24.966", "Si -1.895 8.165 26.892", "Si -3.819 4.083 26.888", "Si -3.815 5.444 28.812", "Si -1.890 6.806 28.819", "Si -1.886 8.167 30.746", "Si -3.811 4.084 30.735", "Si 1.939 2.718 19.189", "Si -3.835 9.525 19.189", "Si 3.868 5.441 21.114", "Si -5.756 6.803 21.115", "Si 1.947 2.720 23.040", "Si -3.827 9.526 23.039", "Si 3.876 5.442 24.964", "Si -5.748 6.805 24.966", "Si 1.955 2.721 26.892", "Si -3.819 9.527 26.888", "Si 3.884 5.444 28.812", "Si -5.740 6.806 28.819", "Si 1.963 2.723 30.746", "Si -3.811 9.528 30.735", "Si -1.910 2.718 19.189", "Si 0.015 4.080 19.189", "Si 0.019 5.441 21.114", "Si 1.944 6.803 21.115", "Si -1.902 2.720 23.040", "Si 0.023 4.082 23.039", "Si 0.026 5.442 24.964", "Si 1.951 6.805 24.966", "Si -1.895 2.721 26.892", "Si 0.030 4.083 26.888", "Si 0.034 5.444 28.812", "Si 1.959 6.806 28.819", "Si -1.886 2.723 30.746", "Si 0.039 4.084 30.735", "Si -3.807 5.452 32.651", "Si -1.882 6.806 32.673", "Si -1.878 8.170 34.596", "Si -3.802 4.075 34.555", "Si -3.806 5.462 36.470", "Si -1.880 6.888 36.571", "Si -3.816 4.119 38.434", "Ni -1.894 8.180 38.553", "Si -3.820 6.965 38.587", "Ni -3.821 5.501 40.384", "Si -5.748 4.171 40.319", "Si -5.744 6.857 40.415", "Ni -1.900 8.260 42.276", "Si -3.824 6.905 42.245", "Si -3.822 9.593 42.256", "Si 3.893 5.452 32.651", "Si -5.732 6.806 32.673", "Si 1.972 2.726 34.596", "Si -3.802 9.519 34.555", "Si 0.044 0.018 36.470", "Si -5.730 6.888 36.571", "Si -3.816 9.563 38.434", "Ni 1.956 2.736 38.553", "Si 0.030 1.521 38.587", "Ni 0.028 0.057 40.383", "Si 1.951 4.171 40.319", "Si -1.894 1.413 40.415", "Ni 1.950 2.816 42.276", "Si 0.026 1.461 42.245", "Si 0.027 4.149 42.256", "Si 0.043 5.452 32.651", "Si 1.968 6.806 32.673", "Si -1.878 2.726 34.596", "Si 0.047 4.075 34.555", "Si 0.044 5.462 36.470", "Si -1.880 1.443 36.571", "Si 0.034 4.119 38.434", "Ni -1.894 2.736 38.553", "Si 0.030 6.965 38.587", "Ni 0.028 5.501 40.384", "Si -1.898 4.171 40.319", "Si -1.894 6.857 40.415", "Ni -1.900 2.816 42.276", "Si 0.026 6.905 42.245", "Si -3.822 4.149 42.256", "Ni 0.026 5.546 44.134", "Si -1.899 4.193 44.146", "Si -1.896 6.887 44.160", "Ni -1.894 2.823 46.050", "Si 0.030 6.910 46.032", "Si -3.815 4.171 46.030", "Ni 0.039 5.539 47.912", "Si -1.888 4.186 47.941", "Si -1.884 6.889 47.935", "Ni -1.880 2.807 49.835", "Si 0.043 6.892 49.826", "Si -3.804 4.172 49.820", "Ni 0.048 5.527 51.719", "Si -1.877 4.179 51.719", "Si -1.877 6.875 51.719", "Ni -1.876 2.805 53.607", "Si 0.049 6.901 53.607", "Si -3.801 4.153 53.607", "Ni 0.026 0.102 44.134", "Si 1.950 4.193 44.146", "Si -1.896 1.443 44.160", "Ni 1.956 2.823 46.050", "Si 0.030 1.466 46.032", "Si 0.034 4.171 46.030", "Ni 0.039 0.095 47.912", "Si 1.962 4.186 47.941", "Si -1.884 1.445 47.935", "Ni 1.969 2.807 49.835", "Si 0.043 1.447 49.826", "Si 0.045 4.173 49.820", "Ni 0.048 0.083 51.719", "Si 1.972 4.179 51.719", "Si -1.877 1.431 51.719", "Ni 1.974 2.805 53.607", "Si 0.049 1.457 53.607", "Si 0.049 4.153 53.607", "Ni -3.823 5.546 44.134", "Si -5.749 4.193 44.146", "Si -5.745 6.887 44.160", "Ni -1.894 8.267 46.050", "Si -3.820 6.910 46.032", "Si -3.815 9.616 46.030", "Ni -3.811 5.539 47.912", "Si -5.737 4.186 47.941", "Si -5.733 6.889 47.935", "Ni -1.880 8.252 49.835", "Si -3.806 6.892 49.826", "Si -3.804 9.617 49.820", "Ni -3.802 5.527 51.719", "Si -5.727 4.179 51.719", "Si -5.727 6.875 51.719", "Ni -1.876 8.249 53.607", "Si -3.801 6.901 53.607", "Si -3.801 9.598 53.607"], "doped": ["Si -1.930 8.170 7.682", "Si -3.856 4.066 7.682", "Si -3.855 5.438 9.590", "Si -1.930 6.798 9.591", "Si -1.930 8.143 11.518", "Si -3.854 4.059 11.507", "Si -3.854 5.401 13.439", "Si -1.929 6.762 13.433", "Si -1.929 8.105 15.364", "Si -3.853 4.022 15.357", "Si -3.853 5.364 17.288", "Si -1.928 6.726 17.281", "Si 1.919 2.726 7.682", "Si -3.855 9.510 7.682", "Si 3.844 5.438 9.591", "Si -5.780 6.798 9.591", "Si 1.920 2.699 11.518", "Si -3.855 9.504 11.508", "Si 3.845 5.401 13.439", "Si -5.779 6.762 13.434", "Si 1.921 2.660 15.364", "Si -3.853 9.466 15.357", "Si 3.846 5.364 17.289", "Si -5.778 6.726 17.282", "Si -1.930 2.726 7.681", "Si -0.006 4.066 7.682", "Si -0.006 5.438 9.591", "Si 1.919 6.797 9.590", "Si -1.930 2.698 11.517", "Si -0.005 4.059 11.508", "Si -0.005 5.401 13.439", "Si 1.920 6.762 13.433", "Si -1.929 2.660 15.364", "Si -0.004 4.022 15.357", "Si -0.004 5.364 17.288", "Si 1.921 6.726 17.282", "H -1.930 7.302 6.466", "H -3.857 4.933 6.465", "H -5.780 7.303 6.465", "H -3.855 10.377 6.466", "H -1.929 1.858 6.465", "H -0.006 4.934 6.465", "Si -1.928 8.068 19.212", "Si -3.853 3.985 19.206", "Si -3.853 5.327 21.137", "Si -1.928 6.689 21.130", "Si -1.928 8.031 23.061", "Si -3.852 3.948 23.055", "Si -3.853 5.289 24.986", "Si -1.928 6.650 24.978", "Si -1.930 7.992 26.909", "Si -3.853 3.908 26.903", "Si -3.855 5.246 28.835", "Si -1.932 6.609 28.824", "Si -1.939 7.948 30.757", "Si -3.854 3.853 30.746", "Si 1.922 2.624 19.214", "Si -3.853 9.430 19.207", "Si 3.847 5.328 21.139", "Si -5.777 6.689 21.132", "Si 1.923 2.587 23.063", "Si -3.851 9.394 23.058", "Si 3.848 5.292 24.991", "Si -5.775 6.653 24.982", "Si 1.925 2.551 26.915", "Si -3.850 9.358 26.911", "Si 3.852 5.257 28.845", "Si -5.772 6.619 28.836", "Si 1.927 2.523 30.766", "Si -3.849 9.330 30.772", "Si -1.928 2.624 19.213", "Si -0.003 3.985 19.205", "Si -0.003 5.328 21.136", "Si 1.923 6.689 21.131", "Si -1.927 2.588 23.063", "Si -0.002 3.949 23.054", "Si -0.001 5.292 24.984", "Si 1.924 6.653 24.981", "Si -1.925 2.552 26.913", "Si 0.000 3.914 26.901", "Si 0.001 5.260 28.827", "Si 1.928 6.618 28.833", "Si -1.914 2.515 30.767", "Si 0.004 3.885 30.743", "Si -3.875 5.197 32.667", "Si -1.946 6.543 32.657", "Si -1.953 7.870 34.586", "Si -3.908 3.801 34.574", "Si -3.924 5.260 36.423", "Si -1.895 6.377 36.442", "Si -3.586 4.248 38.554", "Sc -1.900 8.716 37.561", "Si -3.765 7.069 38.528", "Ni -3.724 5.651 40.370", "Si -5.717 4.270 40.218", "Si -5.752 6.860 40.447", "Ni -1.857 8.361 42.203", "Si -3.790 6.998 42.243", "Si -3.824 9.629 42.288", "Si 3.861 5.235 32.708", "Si -5.762 6.585 32.681", "Si 1.957 2.483 34.606", "Si -3.839 9.307 34.639", "Si -0.033 -0.081 36.528", "Si -5.780 6.757 36.653", "Si -4.076 9.646 38.586", "Ni 1.893 2.686 38.582", "Si -0.002 1.503 38.642", "Ni -0.034 0.098 40.461", "Si 1.877 4.190 40.358", "Si -1.916 1.473 40.436", "Ni 1.929 2.849 42.281", "Si 0.008 1.510 42.285", "Si 0.022 4.222 42.246", "Si 0.015 5.235 32.665", "Si 1.931 6.601 32.702", "Si -1.923 2.543 34.611", "Si 0.051 3.831 34.545", "Si 0.114 5.217 36.415", "Si -1.939 1.349 36.625", "Si 0.032 4.092 38.464", "Ni -1.857 2.745 38.568", "Si -0.007 7.087 38.524", "Ni 0.012 5.585 40.317", "Si -1.846 4.225 40.349", "Si -1.860 7.087 40.240", "Ni -1.900 2.883 42.285", "Si 0.029 6.967 42.221", "Si -3.796 4.262 42.236", "Ni 0.038 5.595 44.117", "Si -1.897 4.251 44.153", "Si -1.872 6.964 44.113", "Ni -1.884 2.863 46.051", "Si 0.042 6.946 46.027", "Si -3.802 4.226 46.016", "Ni 0.045 5.566 47.909", "Si -1.882 4.210 47.946", "Si -1.877 6.921 47.919", "Ni -1.877 2.819 49.837", "Si 0.047 6.903 49.828", "Si -3.800 4.187 49.815", "Ni 0.048 5.527 51.719", "Si -1.877 4.179 51.719", "Si -1.877 6.875 51.719", "Ni -1.876 2.805 53.607", "Si 0.049 6.901 53.607", "Si -3.801 4.153 53.607", "Ni 0.028 0.132 44.158", "Si 1.955 4.228 44.155", "Si -1.890 1.494 44.162", "Ni 1.959 2.857 46.057", "Si 0.036 1.497 46.046", "Si 0.041 4.215 46.020", "Ni 0.044 0.117 47.922", "Si 1.968 4.209 47.948", "Si -1.878 1.473 47.932", "Ni 1.970 2.820 49.838", "Si 0.047 1.458 49.834", "Si 0.047 4.187 49.815", "Ni 0.048 0.083 51.719", "Si 1.972 4.179 51.719", "Si -1.877 1.431 51.719", "Ni 1.974 2.805 53.607", "Si 0.049 1.457 53.607", "Si 0.049 4.153 53.607", "Ni -3.806 5.629 44.128", "Si -5.725 4.253 44.123", "Si -5.749 6.930 44.170", "Ni -1.874 8.311 46.022", "Si -3.807 6.955 46.038", "Si -3.809 9.647 46.040", "Ni -3.802 5.566 47.913", "Si -5.729 4.208 47.937", "Si -5.728 6.913 47.937", "Ni -1.876 8.263 49.830", "Si -3.803 6.903 49.830", "Si -3.802 9.628 49.820", "Ni -3.802 5.527 51.719", "Si -5.727 4.179 51.719", "Si -5.727 6.875 51.719", "Ni -1.876 8.249 53.607", "Si -3.801 6.901 53.607", "Si -3.801 9.598 53.607"]}, "notes_on_the_results": {"warnings": ["At the interface r²SCAN puts Sc 1.78 eV lower in place of Si, so the main values aren't those of its lowest site.", "Inside NiSi₂, r²SCAN puts Sc 2.74 eV lower in place of Si, so the main value from there isn't counted from its lowest site.", "In r²SCAN the segregation energy from NiSi₂ changes by +0.26 eV at the lower density, so the main value isn't a lone dopant's."]}, "run_times": ["r²SCAN relaxation in our DFT code, 17 runs (183 to 184 atoms): 166 to 539 s each on 16 vCPUs (AMD EPYC).", "search of the dopant's sites with the learned potential PET-MAD (183 atoms): 525 s on 16 vCPUs (AMD EPYC).", "r²SCAN single point in our DFT code, 17 runs (2 to 184 atoms): 3 to 587 s each on 16 vCPUs (AMD EPYC).", "run in our DFT code that needed a larger machine (184 atoms): 722 s on 16 vCPUs (AMD EPYC).", "r²SCAN relaxation in our DFT code, 5 runs (184 to 366 atoms): 145 to 469 s each on 32 vCPUs (AMD EPYC).", "run in our DFT code that needed a larger machine (184 atoms): 611 s on 32 vCPUs (AMD EPYC).", "r²SCAN single point in our DFT code (184 atoms): 881 s on 60 vCPUs (Intel Xeon).", "HSE06 single point in our DFT code, 8 runs (183 atoms): 317 to 470 s each on 32 vCPUs (AMD EPYC).", "HSE06 single point in our DFT code (2 atoms): 7 s on 16 vCPUs (AMD EPYC).", "HSE06 single point in our DFT code (3 atoms): 26 s on 16 vCPUs (AMD EPYC).", "r²SCAN single point in our DFT code, 3 runs (366 atoms): 187 to 485 s each on 32 vCPUs (AMD EPYC).", "r²SCAN band edges of a bulk crystal in our DFT code, 2 runs (2 atoms): 5 s each on 16 vCPUs (AMD EPYC).", "HSE06 band edges of a bulk crystal in our DFT code (2 atoms): 7 s on 16 vCPUs (AMD EPYC)."]}